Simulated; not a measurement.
{"formula": "Mo2Ni5Ir2", "space_group": "P-1", "property": "plasma frequency and Fermi velocity", "method": {"name": "r²SCAN", "program": "The DFT code and BoltzTraP2 26.3.1", "known_error": "In our tests on 28 metals, its plasma frequencies missed the measured ones by 13% in the median and were mostly too high, most of all in the magnets Fe and FeSn, at 1.7 and 2.6 times the measured."}, "notes": ["BoltzTraP2 interpolated the bands from 7657 irreducible k-points. The sums over the Fermi surface are at 300 K, without spin–orbit coupling. The plasma frequency is Drude's, unscreened. All electrons are taken to have one mean free path λ, which isn't calculated. Correlations that make electrons heavier are left out."], "values": {"plasma_frequency_eV": 3.18, "rms_fermi_velocity_1e5_m_per_s": 2.38, "resistivity_times_mean_free_path_1e-16_ohm_m2": 12.9, "lowest_plasma_frequency_eV": 2.92, "highest_plasma_frequency_eV": 3.42, "resistivity_times_mean_free_path_along_best_axis_1e-16_ohm_m2": 11.5, "resistivity_times_mean_free_path_along_worst_axis_1e-16_ohm_m2": 14.7}, "structure": {"cell": {"a": 4.467, "b": 4.545, "c": 5.817, "alpha": 83.21, "beta": 75.09, "gamma": 80.28}, "sites": [["Mo", "2i", 0.4371, 0.8823, 0.237], ["Ni", "1a", 0, 0, 0], ["Ni", "2i", 0.1032, 0.2275, 0.559], ["Ni", "2i", 0.2188, 0.4389, 0.1085], ["Ir", "2i", 0.328, 0.6771, 0.6767]], "relaxed_in": "r²SCAN", "starting_structure": "a calculated one from the Alexandria database"}, "ground_state": {"method": "r²SCAN", "program": "dft", "energy_above_hull_meV_per_atom": 89, "magnetic_order": "none"}, "notes_on_the_results": {"notes": ["The plasma frequency is 3.42 eV at 13° from [10−1], 3.20 at 3° from [1−11] and 2.92 at 20° from b, with a root mean square of 3.18. On their own k-mesh, these sums have 0.85 states per eV and atom at the Fermi level.", "The resistivity times λ is 11.5 × 10⁻¹⁶ Ω m² at 13° from [10−1], 12.9 at 6° from [1−11] and 14.7 at 17° from [110], with a harmonic mean of 12.9."]}, "run_times": {"this_property": ["r²SCAN single point with band energies, 15 runs (9 atoms, 432 k-points): from 11 s (bands at 362 k-points) to 41 s (bands at 320 k-points) on 16 vCPUs, summing to 5.1 min.", "BoltzTraP2, band interpolation and Boltzmann transport, 3 runs (9 atoms): from 4 s (7 bands, 362 irreducible k-points) to 43 s (8 bands, 2,706 irreducible k-points) on 4 vCPUs (AMD EPYC), summing to 56 s.", "BoltzTraP2, band interpolation and Boltzmann transport (9 atoms, 8 bands, 7,657 irreducible k-points): 2.0 min on 32 vCPUs (Intel Xeon).", "Together these used 2.5 vCPU-hours."]}}